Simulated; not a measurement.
{"formula": "NbZnGa", "space_group": "P4/nmm", "property": "electric field gradients and quadrupole couplings", "method": {"name": "r²SCAN", "program": "dft", "known_error": "In our tests on 74 crystals, 83 quadrupole couplings of various elements lay typically 10% from the measured ones, and within 25% four times in five, though small ones can be far off."}, "notes": ["The gradients are for atoms at rest. Vzz is the tensor's principal value of largest size. A coupling is the size of eQVzz/h, for the isotope's tabulated quadrupole moment Q (Stone, IAEA, INDC(NDS)-0833, 2021)."], "caution": "Some of these results are doubtful; see the notes after them.", "values": {"sites": {"Nb": {"Vzz_1e21_V_per_m2": -1.04, "asymmetry": 0.0, "isotope": "93Nb", "quadrupole_coupling_size_MHz": 8.03, "highest_NQR_line_MHz": 1.34}, "Zn": {"Vzz_1e21_V_per_m2": -2.62, "asymmetry": 0.0, "isotope": "67Zn", "quadrupole_coupling_size_MHz": 7.73, "highest_NQR_line_MHz": 2.32}, "Ga": {"Vzz_1e21_V_per_m2": 2.92, "asymmetry": 0.0, "Vzz_axis": "along c (towards a neighbouring Nb)", "isotope": "69Ga", "quadrupole_coupling_size_MHz": 12.1, "highest_NQR_line_MHz": 6.04}}}, "structure": {"origin_choice": 2, "cell": {"a": 3.692, "c": 6.832}, "sites": [["Nb", "2c", 0.25, 0.25, 0.3574], ["Zn", "2a", 0.75, 0.25, 0], ["Ga", "2c", 0.25, 0.25, 0.7397]], "relaxed_in": "r²SCAN", "starting_structure": "a calculated one from the Alexandria database"}, "ground_state": {"method": "r²SCAN", "program": "dft", "energy_above_hull_meV_per_atom": 89, "magnetic_order": "none"}, "notes_on_the_results": {"notes": ["By Löwdin's projections, Ga's p orbital along the axis of Vzz holds 0.98 electrons, and the two across it 0.94 each on average. These counts move charge from anions to cations, so they compare only between sites with like neighbours, and to about 0.03 electron. In our tests an imbalance of under 0.2 electron followed the gradient poorly.", "At Nb and Zn, a coarser mesh of k-points may change the gradient by up to a quarter, or by 0.04 × 10²¹ V/m² where it is small.", "The remaining notes are on the crystal's structure and ground state.", "Another structure of this formula, one built by analogy with a form of NbZnAl, in space group Amm2, lies 74 meV per atom below the crystal."]}, "run_times": {"this_property": ["r²SCAN single point with electric field gradients (6 atoms, 4,096 k-points): 15 s on 16 vCPUs (Intel Xeon).", "r²SCAN single point with electric field gradients (6 atoms, 1,944 k-points): 28 s on 4 vCPUs (Intel Xeon).", "r²SCAN single point (6 atoms, 968 k-points): 30 s on 4 vCPUs (Intel Xeon).", "Together these used 7.9 vCPU-minutes."]}}